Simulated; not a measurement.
{"series": "Permittivity and gap: perovskite SrTiO₃ with 3 Ba for Sr in 4 formula units, in the lowest arrangement found, as a (hkl) film at +2% biaxial strain", "what_changes": "the film's plane", "about": "These values are gathered from the members' own records, and the series may have further members that aren't given here. A pair of members is compared in the methods that have both. The methods disagree on it if two put it in opposite orders, each by more than any stated margin, and it's otherwise too close to tell if one is within that margin. Signs are counted likewise. A percentage is null where the mean size is within the margin. Agreement between methods doesn't show that they're right.", "quantities": [{"quantity": "1000 over the static permittivity normal to the film", "methods_and_checks": ["DFT in VASP at 0 K, in small ordered cells, from structures that the learned potential PET-MAD proposed. Each functional has its own relaxations. A ferroelectric cell's permittivity is that of one frozen domain. So a dopant or strain that makes it more polar can lower it here, and yet raise it at room temperature, by bringing the Curie point nearer. No such permittivity has a check against measurements. Of the checks against measurements that bear on such cells, r²SCAN+rVV10 passed 2 and missed 4, as the members' records say. It missed the check of changes with doping and alloying. A doped cell is one arrangement in one shape of cell, either of which can decide the sign of a change. Undoped SrTiO₃ is slightly ferroelectric here in r²SCAN+rVV10 and PBEsol, but not in the LDA, so a change that undoes this can raise its permittivity. The real crystal isn't polar even when cold, because of its ions' quantum motion, which is left out here."], "members": [{"member": "(001)", "note": "By formal charges, its ions' shifts give a polarisation in µC/cm² of 28 in r²SCAN+rVV10, 28.4 in PBEsol and 25.4 in the LDA. Its own record lists a doubt.", "r²SCAN+rVV10": 8.5, "PBEsol": 8.3, "LDA": 10.1}, {"member": "(110)", "note": "By formal charges, its ions' shifts give a polarisation in µC/cm² of 28 in r²SCAN+rVV10, 28.2 in PBEsol and 23.9 in the LDA. Its own record lists a doubt.", "r²SCAN+rVV10": 18.8, "PBEsol": 16.9, "LDA": 11.6}, {"member": "(111)", "note": "By formal charges, its ions' shifts give a polarisation in µC/cm² of 28.1 in r²SCAN+rVV10, 28.3 in PBEsol and 23.9 in the LDA. Its own record lists a doubt.", "r²SCAN+rVV10": 23.9, "PBEsol": 21.9, "LDA": 17.0}], "agreement": {"margin": 0.4, "all methods": {"on_each_member's_sign": {"agree": 3, "disagree": 0}, "on_each_pair's_order": {"agree": 3, "disagree": 0}}, "PBEsol against r²SCAN+rVV10": {"on_each_member's_sign": {"agree": 3, "disagree": 0}, "on_each_pair's_order": {"agree": 3, "disagree": 0}, "mean_difference": -1.37, "mean_absolute_difference_as_percent_of_the_mean_size": 8.0, "mean_absolute_difference_in_changes_between_members_as_percent_of_their_mean_size": 11.7}, "LDA against r²SCAN+rVV10": {"on_each_member's_sign": {"agree": 3, "disagree": 0}, "on_each_pair's_order": {"agree": 3, "disagree": 0}, "mean_difference": -4.17, "mean_absolute_difference_as_percent_of_the_mean_size": 30.7, "mean_absolute_difference_in_changes_between_members_as_percent_of_their_mean_size": 57.1}}}, {"quantity": "1000 over the mean static permittivity", "methods_and_checks": ["DFT in VASP at 0 K, in small ordered cells, from structures that the learned potential PET-MAD proposed. Each functional has its own relaxations. A ferroelectric cell's permittivity is that of one frozen domain. So a dopant or strain that makes it more polar can lower it here, and yet raise it at room temperature, by bringing the Curie point nearer. No such permittivity has a check against measurements. Of the checks against measurements that bear on such cells, r²SCAN+rVV10 passed 2 and missed 4, as the members' records say. It missed the check of changes with doping and alloying. A doped cell is one arrangement in one shape of cell, either of which can decide the sign of a change. Undoped SrTiO₃ is slightly ferroelectric here in r²SCAN+rVV10 and PBEsol, but not in the LDA, so a change that undoes this can raise its permittivity. The real crystal isn't polar even when cold, because of its ions' quantum motion, which is left out here."], "members": [{"member": "(001)", "note": "By formal charges, its ions' shifts give a polarisation in µC/cm² of 28 in r²SCAN+rVV10, 28.4 in PBEsol and 25.4 in the LDA. Its own record lists a doubt.", "r²SCAN+rVV10": 16.2, "PBEsol": 15.4, "LDA": 16.0}, {"member": "(110)", "note": "By formal charges, its ions' shifts give a polarisation in µC/cm² of 28 in r²SCAN+rVV10, 28.2 in PBEsol and 23.9 in the LDA. Its own record lists a doubt.", "r²SCAN+rVV10": 22.6, "PBEsol": 20.1, "LDA": 14.2}, {"member": "(111)", "note": "By formal charges, its ions' shifts give a polarisation in µC/cm² of 28.1 in r²SCAN+rVV10, 28.3 in PBEsol and 23.9 in the LDA. Its own record lists a doubt.", "r²SCAN+rVV10": 23.6, "PBEsol": 21.1, "LDA": 15.6}], "agreement": {"margin": 0.4, "all methods": {"on_each_member's_sign": {"agree": 3, "disagree": 0}, "on_each_pair's_order": {"agree": 1, "disagree": 1, "too_close_to_tell": 1}}, "PBEsol against r²SCAN+rVV10": {"on_each_member's_sign": {"agree": 3, "disagree": 0}, "on_each_pair's_order": {"agree": 3, "disagree": 0}, "mean_difference": -1.93, "mean_absolute_difference_as_percent_of_the_mean_size": 9.3, "mean_absolute_difference_in_changes_between_members_as_percent_of_their_mean_size": 23.0}, "LDA against r²SCAN+rVV10": {"on_each_member's_sign": {"agree": 3, "disagree": 0}, "on_each_pair's_order": {"agree": 1, "disagree": 1, "too_close_to_tell": 1}, "mean_difference": -5.53, "mean_absolute_difference_as_percent_of_the_mean_size": 26.6, "mean_absolute_difference_in_changes_between_members_as_percent_of_their_mean_size": 110.8}}}, {"quantity": "the permittivity between fields of ±1 MV/cm normal to the film", "methods_and_checks": ["DFT in VASP at 0 K, in small ordered cells, from structures that the learned potential PET-MAD proposed. Each functional has its own relaxations. Of the checks against measurements that bear on such cells, r²SCAN+rVV10 passed none and missed 1, as the members' records say. A doped cell is one arrangement in one shape of cell, either of which can decide the sign of a change."], "members": [{"member": "(001)", "note": "Its own record lists a doubt.", "r²SCAN+rVV10": 103.0, "PBEsol": 106.0, "LDA": 90.9}, {"member": "(110)", "note": "The field switches it in the LDA. Its own record lists a doubt.", "r²SCAN+rVV10": 55.0, "PBEsol": 61.4, "LDA": 302.0}, {"member": "(111)", "note": "Its own record lists a doubt.", "r²SCAN+rVV10": 42.0, "PBEsol": 45.8, "LDA": 60.7}], "agreement": {"margin": 2.7, "all methods": {"on_each_member's_sign": {"agree": 3, "disagree": 0}, "on_each_pair's_order": {"agree": 2, "disagree": 1}}, "PBEsol against r²SCAN+rVV10": {"on_each_member's_sign": {"agree": 3, "disagree": 0}, "on_each_pair's_order": {"agree": 3, "disagree": 0}, "mean_difference": 4.4, "mean_absolute_difference_as_percent_of_the_mean_size": 6.6, "mean_absolute_difference_in_changes_between_members_as_percent_of_their_mean_size": 5.6}, "LDA against r²SCAN+rVV10": {"on_each_member's_sign": {"agree": 3, "disagree": 0}, "on_each_pair's_order": {"agree": 2, "disagree": 1}, "mean_difference": 84.5, "mean_absolute_difference_as_percent_of_the_mean_size": 138.9, "mean_absolute_difference_in_changes_between_members_as_percent_of_their_mean_size": 424.8}}}, {"quantity": "the gap, in eV", "methods_and_checks": ["DFT in VASP at 0 K, in small ordered cells, from structures that the learned potential PET-MAD proposed. Each functional has its own relaxations, but for the hybrids and any G₀W₀, which are on the r²SCAN+rVV10 structures. Of the checks against measurements that bear on such cells, HSE06 passed 1 and missed none, as the members' records say. A doped cell is one arrangement in one shape of cell, either of which can decide the sign of a change."], "members": [{"member": "(001)", "note": "Its own record lists a doubt.", "r²SCAN+rVV10": 2.67, "PBEsol": 2.25, "LDA": 2.15, "HSE06": 3.79, "dielectric-dependent hybrid": 3.84}, {"member": "(110)", "note": "Its own record lists a doubt.", "r²SCAN+rVV10": 2.77, "PBEsol": 2.35, "LDA": 2.13, "HSE06": 3.9, "dielectric-dependent hybrid": 3.96}, {"member": "(111)", "note": "Its own record lists a doubt.", "r²SCAN+rVV10": 2.81, "PBEsol": 2.4, "LDA": 2.19, "HSE06": 3.93, "dielectric-dependent hybrid": 4.01}], "agreement": {"margin": 0.02, "all methods": {"on_each_member's_sign": {"agree": 3, "disagree": 0}, "on_each_pair's_order": {"agree": 2, "disagree": 0, "too_close_to_tell": 1}}, "PBEsol against r²SCAN+rVV10": {"on_each_member's_sign": {"agree": 3, "disagree": 0}, "on_each_pair's_order": {"agree": 3, "disagree": 0}, "mean_difference": -0.417, "mean_absolute_difference_as_percent_of_the_mean_size": 15.2, "mean_absolute_difference_in_changes_between_members_as_percent_of_their_mean_size": 7.1}, "LDA against r²SCAN+rVV10": {"on_each_member's_sign": {"agree": 3, "disagree": 0}, "on_each_pair's_order": {"agree": 2, "disagree": 0, "too_close_to_tell": 1}, "mean_difference": -0.593, "mean_absolute_difference_as_percent_of_the_mean_size": 21.6, "mean_absolute_difference_in_changes_between_members_as_percent_of_their_mean_size": 85.7}, "HSE06 against r²SCAN+rVV10": {"on_each_member's_sign": {"agree": 3, "disagree": 0}, "on_each_pair's_order": {"agree": 3, "disagree": 0}, "mean_difference": 1.12, "mean_absolute_difference_as_percent_of_the_mean_size": 40.8, "mean_absolute_difference_in_changes_between_members_as_percent_of_their_mean_size": 7.1}, "dielectric-dependent hybrid against r²SCAN+rVV10": {"on_each_member's_sign": {"agree": 3, "disagree": 0}, "on_each_pair's_order": {"agree": 3, "disagree": 0}, "mean_difference": 1.19, "mean_absolute_difference_as_percent_of_the_mean_size": 43.2, "mean_absolute_difference_in_changes_between_members_as_percent_of_their_mean_size": 21.4}}}]}